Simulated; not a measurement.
{"formula": "La3IrPt2", "space_group": "C2/m", "property": "electric field gradients and quadrupole couplings", "method": {"name": "r²SCAN", "program": "dft", "known_error": "These runs use's own PAW data, which differ from the ground state's."}, "notes": ["The gradients are for atoms at rest. Vzz is the tensor's principal value of largest size. A coupling is the size of eQVzz/h, for the isotope's tabulated quadrupole moment Q (Stone, IAEA, INDC(NDS)-0833, 2021). A site's number counts its element's sites in the structure's order.", "Spin–orbit coupling is left out, which can move the gradients at and beside Ir and Pt. In our tests it moved some heavy elements' by next to nothing, and Bi's in Bi₂Se₃ by over half."], "values": {"sites": {"La1": {"Vzz_1e21_V_per_m2": 14.5, "asymmetry": 0.03, "isotope": "139La", "quadrupole_coupling_size_MHz": 72.5, "highest_NQR_line_MHz": 15.5}, "La2": {"Vzz_1e21_V_per_m2": 14.2, "asymmetry": 0.03, "isotope": "139La", "quadrupole_coupling_size_MHz": 70.9, "highest_NQR_line_MHz": 15.2}, "La3": {"Vzz_1e21_V_per_m2": 14.1, "asymmetry": 0.02, "isotope": "139La", "quadrupole_coupling_size_MHz": 70.3, "highest_NQR_line_MHz": 15.1}, "Ir1": {"Vzz_1e21_V_per_m2": -39.9, "asymmetry": 0.18, "Vzz_axis": "towards a neighbouring Pt", "isotope": "191Ir", "quadrupole_coupling_size_MHz": 787, "highest_NQR_line_MHz": 396}, "Ir2": {"Vzz_1e21_V_per_m2": -38.1, "asymmetry": 0.1, "Vzz_axis": "towards a neighbouring Pt", "isotope": "191Ir", "quadrupole_coupling_size_MHz": 751, "highest_NQR_line_MHz": 376}, "Pt1": {"Vzz_1e21_V_per_m2": -43.1, "asymmetry": 0.04}, "Pt2": {"Vzz_1e21_V_per_m2": -42.5, "asymmetry": 0.05}}}, "structure": {"cell": {"a": 13.927, "b": 4.59, "c": 9.815, "beta": 90.95}, "sites": [["La", "4i", 0.0286, 0, 0.3088], ["La", "4i", 0.3112, 0, 0.3621], ["La", "4i", 0.3663, 0, 0.971], ["Ir", "2a", 0, 0, 0], ["Ir", "2d", 0, 0.5, 0.5], ["Pt", "4i", 0.1659, 0, 0.8339], ["Pt", "4i", 0.3312, 0, 0.666]], "relaxed_in": "r²SCAN", "starting_structure": "a calculated one from the Alexandria database"}, "ground_state": {"method": "r²SCAN", "program": "dft", "energy_above_hull_meV_per_atom": 11, "magnetic_order": "none"}, "notes_on_the_results": {"notes": ["By Löwdin's projections in the DFT code, Ir1's d orbitals hold 8.13 electrons, and dxy + dx²−y² − (dxz + dyz)/2 − dz² is +0.09, with z along the axis of Vzz; Ir2's d orbitals hold 8.13 electrons, and dxy + dx²−y² − (dxz + dyz)/2 − dz² is +0.09, with z along the axis of Vzz. These counts move charge from anions to cations, so they compare only between sites with like neighbours, and to about 0.03 electron. A positive imbalance makes Vzz more positive, but uneven p orbitals, which aren't counted, often outweigh it.", "The gradient at Pt1 and Pt2 is what is left of large parts that cancel.", "The gradient at Ir1 and Ir2 is less sure than the known error says.", "At La1, La2, La3, Pt1 and Pt2, a coarser mesh of k-points may change the gradient by up to a quarter, or by 0.04 × 10²¹ V/m² where it is small.", "We haven't compared a gradient at Pt1 and Pt2 with measurement, so the known error doesn't cover it."]}, "run_times": {"this_property": ["r²SCAN single point with electric field gradients (12 atoms, 600 k-points): 72 s on 16 vCPUs (Intel Xeon).", "r²SCAN single point with electric field gradients on a coarser k-mesh as a check (12 atoms, 288 k-points): 1.9 min on 4 vCPUs (Intel Xeon).", "r²SCAN single point (12 atoms, 288 k-points): 25 s on 16 vCPUs (AMD EPYC).", "Together these used 33 vCPU-minutes."]}}